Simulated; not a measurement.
{"formula": "La4Rh3Pt", "space_group": "Pmm2", "property": "optical response and colour of a metal", "method": {"name": "r²SCAN", "program": "dft", "known_error": "In our tests on 21 metals, its reflectance near 633 nm missed the measured one by 4 percentage points in the median, but by 19 to 28 in copper, TiN and AuAl₂, and in an earlier test by 38 in VN."}, "notes": ["The spectrum is that of independent particles, without local fields or spin–orbit coupling. The free electrons' damping isn't calculated, but taken as 0.1 eV. The transitions between bands are smeared by 0.1 eV, and their lifetimes, which would smooth peaks and dips, are left out.", "A reflectance is a flat surface's at normal incidence, and the colour is that of its mirror reflection in daylight. They and ε are means over polarisations. The film is free-standing and has that mean ε, and the sunlight is AM1.5G. The sphere is far smaller than the wavelength, and a value for a range is a mean over photon energy.", "r²SCAN misplaces the f levels of La, so the transitions from or to them are unreliable.", "The lowest plasmon is taken as the first energy at which ε₁ rises through zero with an ε₂ under 2, or under 5 if that zero is sharp. The strongest peak of energy loss can lie far higher. Over 8 eV ε₁ often grazes zero, so the plasmon can be many eV wide, and another zero could have counted. Its energy hasn't been tested against measurement."], "values": {"unscreened_plasma_energy_of_free_electrons_eV": 3.57, "least_unscreened_plasma_energy_over_polarisations_eV": 3.37, "polarisation_of_plasmon_and_onset": "along a", "lowest_plasmon_eV": 11.08, "interband_onset_eV": null, "reflectance_percent": {"450 nm": 54, "550 nm": 57, "633 nm": 56, "650 nm": 56}, "permittivity_at_633_nm": {"ε1": 2.8, "ε2": 25}, "interband_ε2": {"0.5 eV": 34, "0.75 eV": 31, "1 eV": 32, "1.25 eV": 29, "1.5 eV": 27, "2 eV": 25, "3 eV": 15, "5 eV": 8.8}, "colour_CIELAB": {"L*": 80, "a*": -2, "b*": 2, "C*": 3}, "sunlight_absorbed_by_an_opaque_piece_percent": 43, "daylight_through_a_10_nm_film_percent": 18, "width_of_hyperbolic_range_eV": 0.0, "absorption_of_a_small_sphere_in_water_um2_per_um3": {"400 to 700 nm": 13, "700 to 1350 nm": 4.3}, "mean_interband_ε2_from_800_to_2500_nm": 31}, "structure": {"cell": {"a": 3.997, "b": 4.255, "c": 11.303}, "sites": [["La", "1a", 0, 0, 0], ["La", "1b", 0, 0.5, 0.2816], ["La", "1c", 0.5, 0, 0.5024], ["La", "1d", 0.5, 0.5, 0.7722], ["Rh", "1a", 0, 0, 0.7334], ["Rh", "1b", 0, 0.5, 0.5495], ["Rh", "1c", 0.5, 0, 0.2324], ["Pt", "1d", 0.5, 0.5, 0.0546]], "relaxed_in": "r²SCAN", "starting_structure": "a calculated one from the Alexandria database"}, "ground_state": {"method": "r²SCAN", "program": "dft", "energy_above_hull_meV_per_atom": 24, "magnetic_order": "none"}, "notes_on_the_results": {"notes": ["The free electrons' plasma energy is 3.57 eV (3.8 along a, 3.5 along b and 3.4 along c). The plasmon is given for light polarised along a, where the crystal conducts best. That polarisation's ε₁ first rises through zero at 0.70 eV, but with an ε₂ of 30 that is too damped to count as a plasmon. The lowest zero that is sharp, or has little loss, is the plasmon at 11.08 eV.", "For light polarised along a, the ε₂ of the transitions between bands is already over 1 at 0.3 eV, the lowest energy that is looked at, so no onset is given. A clear window, in which it stays under 1 just above the plasmon, is looked for only where the plasmon lies under 5 eV.", "At 633 nm, by axis, ε is 4.1 + 25i along a, −3.2 + 27i along b and 7.4 + 25i along c. Depending on the polarisation, it reflects 55% along a, 60% along b and 54% along c, a contrast of 7 points by the unrounded values.", "The absorption of a small sphere of it in water has no strong, clear peak between 0.5 and 5 eV, but rises to 61 μm² per μm³ by 5 eV. The sphere's plasmon needs ε₁ near −3.5 and a small ε₂.", "From 1.16 eV to 2.57 eV, ε₁ is negative for one polarisation and positive for another, and that is the widest of several such stretches. But to count as hyperbolic it has to be larger in size than ε₂ in both, and no such range is 0.05 eV wide. Within that stretch it comes nearest at 2.04 eV, where ε is 3.8 + 24i along a, −3.3 + 25i along b and 5.7 + 25i along c."]}, "run_times": {"this_property": ["r²SCAN single point with independent-particle optics (8 atoms, 324 k-points, 162-point k-mesh for the optics, 182 bands, k·p interpolation between the k-points): 1.9 min on 4 vCPUs (AMD EPYC)."]}}